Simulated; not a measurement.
{"material": "Si₀.₆₈₇₅Ge₀.₃₁₂₅/Si₀.₈₇₅Ge₀.₁₂₅ on Si₀.₇₅Ge₀.₂₅(001)", "family": "junctions of silicon, germanium and tin", "design": {"substrate": "Si0.75Ge0.25", "face": "001", "first": "Si0.6875Ge0.3125", "second": "Si0.875Ge0.125"}, "junction": "Si₀.₆₈₇₅Ge₀.₃₁₂₅/Si₀.₈₇₅Ge₀.₁₂₅ on Si₀.₇₅Ge₀.₂₅(001)", "substrate": "Si0.75Ge0.25", "face": "001", "method": "VASP. Each layer is strained to the substrate's lattice and relaxed in r²SCAN+rVV10. Its band edges are HSE06's, plus the shift that spin–orbit coupling gives the valence edge in r²SCAN. A superlattice of the two, relaxed in r²SCAN, lines them up. An alloy's conduction edge is the centre of its lowest unfolded valley. Its valence edge comes from the centre of its cell's three top levels, split again by the standard three-band formula, with its parents' calculated splitting under this strain and the cell's own strength of spin–orbit coupling.", "check_against_measurements": {"summary": "Against 19 measured junctions on (001), the barrier for holes missed by 0.10 eV on average, which passed narrowly. Most were measured by only one laboratory each, 17 have pure silicon as one side, and only three differ in tin, by up to 10%. The four barriers for electrons all join silicon to alloys with at most 35% germanium, so those in germanium-rich or tin alloys are unchecked, as are junctions of germanium with its tin alloys, the (110) face and the gaps.", "properties": {"barrier for holes": {"bar": "met", "least_change_taken_as_resolved": "0.2 eV"}, "barrier for electrons": {"bar": "missed, with only four measured junctions against the six needed, though those were 0.05 eV off on average", "least_change_taken_as_resolved": "0.2 eV"}}}, "limits": "The atoms are at rest and the interfaces abrupt. Each layer is taken as coherent and uniform, whether or not it could be grown so. This method's gaps are mostly too small, by up to about 0.3 eV in cubic III–V compounds, 0.5 in cubic II–VI ones and 0.9 in ZnO, so it can close a narrow gap that is really open. Against the centre of the top levels in cells of 256 atoms, in r²SCAN without spin–orbit coupling, an alloy's valence edge was mostly within 0.04 eV, but up to 0.12 too low in alloys of very unlike anions, whose highest, partly localised level lay up to 0.18 above it. The small cell also mixes the valleys, so the conduction edge can lie 0.3 eV above the cell's lowest level, and is then uncertain by about 0.1.", "definition": "A barrier is the step in energy that a carrier meets in passing from the first layer into the second, as the mean of the superlattice's two interfaces. For electrons it is the second layer's conduction edge less the first's, and for holes the first layer's valence edge less the second's.", "barriers_eV": {"HSE06": {"electrons": -0.154, "holes": 0.112}, "HSE06 with spin–orbit coupling": {"electrons": -0.154, "holes": 0.142}}, "alignment_as_calculated": "of type II, with electrons in the second layer and holes in the first, whose edges lie 0.86 eV apart, though its smaller barrier is near enough to zero for the method's error to change the type", "first_layer": {"material": "Si0.6875Ge0.3125", "cell": "one special quasirandom structure of 32 atoms", "unstrained_a_by_Vegards_law_A": 5.5, "mean_strain_in_plane_percent": -0.25, "strain_along_growth_axis_percent": -0.05, "mean_tensile_stress_in_plane_GPa": -0.2, "mean_bond_lengths_A": {"Ge–Ge": 2.427, "Si–Ge": 2.391, "Si–Si": 2.355}, "band_gap_eV": {"HSE06": 1.054, "HSE06 with spin–orbit coupling": 1.009}, "HSE06_valleys_above_conduction_edge_eV": {"Δ": [0.01, 0.01, 0.0], "X": [0.11, 0.1, 0.1], "L": [0.69, 0.71, 0.71, 0.7], "Γ": [2.05]}, "splitting_of_top_two_valence_bands_from_its_parents_under_this_strain_eV": 0.022, "small_cells_own_highest_level_above_the_valence_edge_eV": -0.0, "structure_before_relaxing": {"cell_A": [[7.758, 0.0, 0.0], [0.0, 7.758, 0.0], [0.0, 0.0, 11.026]], "symbols": ["Si", "Si", "Ge", "Si", "Ge", "Si", "Si", "Si", "Si", "Si", "Si", "Si", "Si", "Ge", "Si", "Si", "Ge", "Si", "Ge", "Si", "Si", "Si", "Si", "Si", "Si", "Ge", "Ge", "Ge", "Ge", "Ge", "Si", "Si"], "positions_A": [[0.0, 0.0, 0.689], [1.94, 0.0, 2.067], [1.94, 1.94, 3.446], [0.0, 1.94, 4.824], [0.0, 0.0, 6.202], [1.94, 0.0, 7.581], [1.94, 1.94, 8.959], [0.0, 1.94, 10.337], [0.0, 3.879, 0.689], [1.94, 3.879, 2.067], [1.94, 5.819, 3.446], [0.0, 5.819, 4.824], [0.0, 3.879, 6.202], [1.94, 3.879, 7.581], [1.94, 5.819, 8.959], [0.0, 5.819, 10.337], [3.879, 0.0, 0.689], [5.819, 0.0, 2.067], [5.819, 1.94, 3.446], [3.879, 1.94, 4.824], [3.879, 0.0, 6.202], [5.819, 0.0, 7.581], [5.819, 1.94, 8.959], [3.879, 1.94, 10.337], [3.879, 3.879, 0.689], [5.819, 3.879, 2.067], [5.819, 5.819, 3.446], [3.879, 5.819, 4.824], [3.879, 3.879, 6.202], [5.819, 3.879, 7.581], [5.819, 5.819, 8.959], [3.879, 5.819, 10.337]]}, "structure_after_relaxing": {"cell_A": [[7.758, 0.0, 0.0], [0.0, 7.758, 0.0], [0.0, 0.0, 10.995]], "symbols": ["Si", "Si", "Ge", "Si", "Ge", "Si", "Si", "Si", "Si", "Si", "Si", "Si", "Si", "Ge", "Si", "Si", "Ge", "Si", "Ge", "Si", "Si", "Si", "Si", "Si", "Si", "Ge", "Ge", "Ge", "Ge", "Ge", "Si", "Si"], "positions_A": [[0.004, 0.001, 0.677], [1.908, -0.02, 2.052], [1.936, 1.939, 3.425], [0.005, 1.955, 4.83], [0.007, -0.003, 6.208], [1.96, 0.004, 7.595], [1.933, 1.915, 8.959], [0.007, 1.926, 10.313], [0.027, 3.879, 0.646], [1.938, 3.899, 2.03], [1.911, 5.819, 3.403], [0.029, 5.802, 4.81], [0.005, 3.882, 6.16], [1.907, 3.876, 7.59], [1.937, 5.844, 8.953], [0.003, 5.833, 10.308], [3.875, -0.004, 0.684], [5.85, 0.004, 2.032], [5.823, 1.913, 3.449], [3.874, 1.904, 4.825], [3.872, 0.021, 6.228], [5.799, 0.001, 7.591], [5.825, 1.92, 8.964], [3.872, 1.956, 10.294], [3.85, 3.883, 0.65], [5.818, 3.874, 2.008], [5.849, 5.843, 3.424], [3.85, 5.857, 4.803], [3.876, 3.858, 6.178], [5.853, 3.88, 7.584], [5.822, 5.84, 8.958], [3.876, 5.802, 10.288]]}}, "second_layer": {"material": "Si0.875Ge0.125", "cell": "one special quasirandom structure of 32 atoms", "unstrained_a_by_Vegards_law_A": 5.459, "mean_strain_in_plane_percent": 0.49, "strain_along_growth_axis_percent": -0.5, "mean_tensile_stress_in_plane_GPa": 1.0, "mean_bond_lengths_A": {"Ge–Ge": 2.432, "Si–Ge": 2.392, "Si–Si": 2.36}, "band_gap_eV": {"HSE06": 1.011, "HSE06 with spin–orbit coupling": 0.997}, "HSE06_valleys_above_conduction_edge_eV": {"Δ": [0.09, 0.1, 0.0], "X": [0.19, 0.22, 0.1], "L": [0.96, 0.95, 0.96, 0.95], "Γ": [2.16]}, "splitting_of_top_two_valence_bands_from_its_parents_under_this_strain_eV": 0.05, "small_cells_own_highest_level_above_the_valence_edge_eV": 0.004, "structure_before_relaxing": {"cell_A": [[7.758, 0.0, 0.0], [0.0, 7.758, 0.0], [0.0, 0.0, 10.867]], "symbols": ["Si", "Si", "Si", "Si", "Si", "Si", "Si", "Si", "Si", "Si", "Si", "Si", "Si", "Si", "Si", "Si", "Si", "Si", "Si", "Ge", "Si", "Ge", "Si", "Ge", "Si", "Si", "Si", "Si", "Si", "Si", "Ge", "Si"], "positions_A": [[0.0, 0.0, 0.679], [1.94, 0.0, 2.038], [1.94, 1.94, 3.396], [0.0, 1.94, 4.755], [0.0, 0.0, 6.113], [1.94, 0.0, 7.471], [1.94, 1.94, 8.83], [0.0, 1.94, 10.188], [0.0, 3.879, 0.679], [1.94, 3.879, 2.038], [1.94, 5.819, 3.396], [0.0, 5.819, 4.755], [0.0, 3.879, 6.113], [1.94, 3.879, 7.471], [1.94, 5.819, 8.83], [0.0, 5.819, 10.188], [3.879, 0.0, 0.679], [5.819, 0.0, 2.038], [5.819, 1.94, 3.396], [3.879, 1.94, 4.755], [3.879, 0.0, 6.113], [5.819, 0.0, 7.471], [5.819, 1.94, 8.83], [3.879, 1.94, 10.188], [3.879, 3.879, 0.679], [5.819, 3.879, 2.038], [5.819, 5.819, 3.396], [3.879, 5.819, 4.755], [3.879, 3.879, 6.113], [5.819, 3.879, 7.471], [5.819, 5.819, 8.83], [3.879, 5.819, 10.188]]}, "structure_after_relaxing": {"cell_A": [[7.758, 0.0, 0.0], [0.0, 7.758, 0.0], [0.0, 0.0, 10.864]], "symbols": ["Si", "Si", "Si", "Si", "Si", "Si", "Si", "Si", "Si", "Si", "Si", "Si", "Si", "Si", "Si", "Si", "Si", "Si", "Si", "Ge", "Si", "Ge", "Si", "Ge", "Si", "Si", "Si", "Si", "Si", "Si", "Ge", "Si"], "positions_A": [[0.004, -0.0, 0.677], [1.932, -0.004, 2.042], [1.916, 1.943, 3.37], [0.007, 1.943, 4.741], [0.028, -0.001, 6.08], [1.932, -0.007, 7.469], [1.916, 1.94, 8.806], [0.004, 1.944, 10.187], [0.007, 3.88, 0.683], [1.932, 3.883, 2.042], [1.935, 5.815, 3.396], [0.004, 5.815, 4.748], [0.004, 3.879, 6.101], [1.933, 3.886, 7.47], [1.935, 5.818, 8.833], [0.028, 5.816, 10.209], [3.875, -0.02, 0.704], [5.826, -0.007, 2.037], [5.843, 1.939, 3.374], [3.872, 1.943, 4.742], [3.851, -0.021, 6.106], [5.826, 0.018, 7.447], [5.843, 1.964, 8.826], [3.876, 1.944, 10.189], [3.872, 3.9, 0.709], [5.826, 3.887, 2.037], [5.823, 5.819, 3.401], [3.875, 5.815, 4.75], [3.875, 3.898, 6.127], [5.826, 3.862, 7.45], [5.822, 5.793, 8.855], [3.851, 5.816, 10.212]]}}, "superlattice_before_relaxing": {"cell_A": [[7.758, 0.0, 0.0], [0.0, 7.758, 0.0], [0.0, 0.0, 32.788]], "symbols": ["Si", "Si", "Ge", "Si", "Ge", "Si", "Si", "Si", "Si", "Si", "Si", "Si", "Si", "Ge", "Si", "Si", "Ge", "Si", "Ge", "Si", "Si", "Si", "Si", "Si", "Si", "Ge", "Ge", "Ge", "Ge", "Ge", "Si", "Si", "Si", "Si", "Ge", "Si", "Si", "Si", "Si", "Si", "Ge", "Si", "Ge", "Si", "Si", "Ge", "Ge", "Ge", "Si", "Si", "Si", "Si", "Si", "Si", "Si", "Si", "Si", "Si", "Si", "Si", "Si", "Si", "Si", "Si", "Si", "Si", "Si", "Ge", "Si", "Ge", "Si", "Ge", "Si", "Si", "Si", "Si", "Si", "Si", "Ge", "Si", "Si", "Si", "Si", "Si", "Si", "Si", "Si", "Si", "Si", "Si", "Si", "Ge", "Si", "Si", "Si", "Si"], "positions_A": [[0.004, 0.001, 0.677], [1.908, 7.738, 2.052], [1.936, 1.939, 3.425], [0.005, 1.955, 4.83], [0.007, 7.755, 6.208], [1.96, 0.004, 7.595], [1.933, 1.915, 8.959], [0.007, 1.926, 10.313], [0.027, 3.879, 0.646], [1.938, 3.899, 2.03], [1.911, 5.819, 3.403], [0.029, 5.802, 4.81], [0.005, 3.882, 6.16], [1.907, 3.876, 7.59], [1.937, 5.844, 8.953], [0.003, 5.833, 10.308], [3.875, 7.754, 0.684], [5.85, 0.004, 2.032], [5.823, 1.913, 3.449], [3.874, 1.904, 4.825], [3.872, 0.021, 6.228], [5.799, 0.001, 7.591], [5.825, 1.92, 8.964], [3.872, 1.956, 10.294], [3.85, 3.883, 0.65], [5.818, 3.874, 2.008], [5.849, 5.843, 3.424], [3.85, 5.857, 4.803], [3.876, 3.858, 6.178], [5.853, 3.88, 7.584], [5.822, 5.84, 8.958], [3.876, 5.802, 10.288], [0.004, 0.001, 11.672], [1.908, 7.738, 13.047], [1.936, 1.939, 14.42], [0.005, 1.955, 15.825], [0.027, 3.879, 11.641], [1.938, 3.899, 13.025], [1.911, 5.819, 14.398], [0.029, 5.802, 15.805], [3.875, 7.754, 11.679], [5.85, 0.004, 13.027], [5.823, 1.913, 14.444], [3.874, 1.904, 15.82], [3.85, 3.883, 11.645], [5.818, 3.874, 13.003], [5.849, 5.843, 14.419], [3.85, 5.857, 15.798], [0.004, 7.758, 17.17], [1.932, 7.755, 18.534], [1.916, 1.943, 19.862], [0.007, 1.943, 21.234], [0.028, 7.758, 22.573], [1.932, 7.752, 23.961], [1.916, 1.94, 25.298], [0.004, 1.944, 26.68], [0.007, 3.88, 17.175], [1.932, 3.883, 18.535], [1.935, 5.815, 19.889], [0.004, 5.815, 21.241], [0.004, 3.879, 22.593], [1.933, 3.886, 23.962], [1.935, 5.818, 25.325], [0.028, 5.816, 26.702], [3.875, 7.739, 17.196], [5.826, 7.751, 18.529], [5.843, 1.939, 19.867], [3.872, 1.943, 21.235], [3.851, 7.738, 22.598], [5.826, 0.018, 23.94], [5.843, 1.964, 25.318], [3.876, 1.944, 26.681], [3.872, 3.9, 17.202], [5.826, 3.887, 18.53], [5.823, 5.819, 19.894], [3.875, 5.815, 21.242], [3.875, 3.898, 22.619], [5.826, 3.862, 23.942], [5.822, 5.793, 25.347], [3.851, 5.816, 26.704], [0.004, 7.758, 28.034], [1.932, 7.755, 29.398], [1.916, 1.943, 30.726], [0.007, 1.943, 32.098], [0.007, 3.88, 28.039], [1.932, 3.883, 29.399], [1.935, 5.815, 30.753], [0.004, 5.815, 32.105], [3.875, 7.739, 28.06], [5.826, 7.751, 29.393], [5.843, 1.939, 30.731], [3.872, 1.943, 32.098], [3.872, 3.9, 28.066], [5.826, 3.887, 29.393], [5.823, 5.819, 30.758], [3.875, 5.815, 32.106]]}, "superlattice_after_relaxing": {"cell_A": [[7.758, 0.0, 0.0], [0.0, 7.758, 0.0], [0.0, 0.0, 32.788]], "symbols": ["Si", "Si", "Ge", "Si", "Ge", "Si", "Si", "Si", "Si", "Si", "Si", "Si", "Si", "Ge", "Si", "Si", "Ge", "Si", "Ge", "Si", "Si", "Si", "Si", "Si", "Si", "Ge", "Ge", "Ge", "Ge", "Ge", "Si", "Si", "Si", "Si", "Ge", "Si", "Si", "Si", "Si", "Si", "Ge", "Si", "Ge", "Si", "Si", "Ge", "Ge", "Ge", "Si", "Si", "Si", "Si", "Si", "Si", "Si", "Si", "Si", "Si", "Si", "Si", "Si", "Si", "Si", "Si", "Si", "Si", "Si", "Ge", "Si", "Ge", "Si", "Ge", "Si", "Si", "Si", "Si", "Si", "Si", "Ge", "Si", "Si", "Si", "Si", "Si", "Si", "Si", "Si", "Si", "Si", "Si", "Si", "Ge", "Si", "Si", "Si", "Si"], "positions_A": [[0.004, 0.002, 0.662], [1.899, 7.736, 2.055], [1.935, 1.937, 3.431], [0.005, 1.955, 4.837], [0.008, 7.757, 6.218], [1.96, 0.005, 7.604], [1.933, 1.914, 8.967], [0.007, 1.924, 10.321], [0.028, 3.877, 0.654], [1.935, 3.902, 2.042], [1.906, 5.821, 3.413], [0.029, 5.804, 4.822], [0.005, 3.881, 6.168], [1.907, 3.876, 7.599], [1.937, 5.845, 8.961], [0.003, 5.835, 10.315], [3.875, 7.728, 0.701], [5.859, 0.001, 2.035], [5.824, 1.911, 3.453], [3.874, 1.902, 4.831], [3.872, 0.022, 6.236], [5.798, 0.001, 7.599], [5.825, 1.919, 8.972], [3.872, 1.956, 10.301], [3.849, 3.908, 0.672], [5.82, 3.878, 2.02], [5.854, 5.845, 3.435], [3.849, 5.859, 4.81], [3.876, 3.858, 6.185], [5.853, 3.88, 7.593], [5.822, 5.841, 8.966], [3.876, 5.803, 10.296], [0.005, -0.0, 11.686], [1.91, 7.74, 13.062], [1.937, 1.945, 14.434], [0.006, 1.943, 15.843], [0.028, 3.88, 11.643], [1.936, 3.897, 13.028], [1.911, 5.812, 14.405], [0.03, 5.815, 15.812], [3.875, 7.755, 11.688], [5.848, 0.005, 13.041], [5.822, 1.919, 14.456], [3.874, 1.936, 15.837], [3.849, 3.882, 11.651], [5.82, 3.873, 13.005], [5.849, 5.837, 14.427], [3.849, 5.825, 15.811], [0.01, 7.749, 17.167], [1.931, 7.756, 18.535], [1.913, 1.946, 19.856], [0.007, 1.943, 21.229], [0.029, 7.755, 22.564], [1.933, 7.751, 23.954], [1.916, 1.94, 25.29], [0.004, 1.943, 26.67], [0.003, 3.888, 17.169], [1.936, 3.882, 18.52], [1.939, 5.812, 19.88], [0.004, 5.814, 21.229], [0.004, 3.881, 22.586], [1.933, 3.885, 23.955], [1.936, 5.818, 25.318], [0.028, 5.816, 26.695], [3.871, 7.778, 17.196], [5.828, 7.753, 18.521], [5.846, 1.94, 19.86], [3.872, 1.944, 21.226], [3.851, 7.738, 22.59], [5.826, 0.017, 23.932], [5.842, 1.964, 25.31], [3.875, 1.943, 26.674], [3.878, 3.863, 17.187], [5.824, 3.886, 18.523], [5.82, 5.819, 19.885], [3.876, 5.814, 21.236], [3.876, 3.899, 22.612], [5.826, 3.862, 23.935], [5.821, 5.792, 25.341], [3.85, 5.815, 26.699], [0.001, 7.759, 28.024], [1.931, 7.755, 29.382], [1.911, 1.936, 30.715], [0.007, 1.939, 32.093], [0.009, 3.878, 28.029], [1.929, 3.882, 29.394], [1.928, 5.822, 30.739], [0.003, 5.819, 32.102], [3.877, 7.739, 28.053], [5.827, 7.751, 29.387], [5.847, 1.944, 30.72], [3.871, 1.959, 32.08], [3.87, 3.899, 28.06], [5.829, 3.886, 29.38], [5.829, 5.814, 30.744], [3.875, 5.8, 32.074]]}, "run_times": ["r²SCAN+rVV10 relaxation of a strained layer in VASP, 2 runs (32 atoms): 806 to 1,144 s each on 16 vCPUs (AMD EPYC).", "r²SCAN and HSE06 levels of a strained layer in VASP, 2 runs (32 atoms): 477 to 1,351 s each on 16 vCPUs (AMD EPYC).", "r²SCAN levels of a strained layer, without and with spin–orbit coupling, in VASP, 2 runs (32 atoms): 188 to 478 s each on 16 vCPUs (AMD EPYC).", "r²SCAN relaxation of the superlattice in VASP (96 atoms): 328 s on 60 vCPUs (AMD EPYC)."]}